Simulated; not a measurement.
{"series": "Ions by the loss of I from BBrₙI, in the gas", "what_changes": "the number of Br ligands, n", "about": "These values are gathered from the members' own records, and the series may have further members that aren't given here. A pair of members is compared in the methods that have both. The methods disagree on it if two put it in opposite orders, each by more than any stated margin, and it's otherwise too close to tell if one is within that margin. Signs are counted likewise. A percentage is null where the mean size is within the margin. Agreement between methods doesn't show that they're right.", "quantities": [{"quantity": "the threshold at 0 K of dissociative attachment, with the electron on what is lost, in eV", "methods_and_checks": ["A threshold is the least energy that an electron has to bring for the parts at rest, with no barrier or resonance calculated, and a negative one means that the step gives out energy. Single points in PySCF, in a triple-zeta basis with diffuse functions (quadruple zeta for CCSD(T)), on ωB97X-D3(BJ) structures, with a shared spin–orbit shift and, unless the value is vertical, zero-point energy. A member may never have been made. Each ion has the lowest form that any start reached. Other isomers weren't searched for, and may lie lower. Thresholds of attachment aren't checked against measurements."], "members": [{"member": "e⁻ + BI → B + I⁻", "ωB97M-V": 0.43, "PBE0-D3(BJ)": 0.51, "r²SCAN-D4": 0.47, "B2GP-PLYP-D3(BJ)": 0.4, "CCSD(T)": 0.41}, {"member": "e⁻ + BBrI → BBr + I⁻", "ωB97M-V": -1.13, "PBE0-D3(BJ)": -0.65, "r²SCAN-D4": -0.6, "B2GP-PLYP-D3(BJ)": -0.84, "CCSD(T)": -1.13}, {"member": "e⁻ + BBr2I → BBr2 + I⁻", "ωB97M-V": 0.46, "PBE0-D3(BJ)": 0.41, "r²SCAN-D4": 0.25, "B2GP-PLYP-D3(BJ)": 0.46, "CCSD(T)": 0.39}], "agreement": {"margin": 0.05, "all methods": {"on_each_member's_sign": {"agree": 3, "disagree": 0}, "on_each_pair's_order": {"agree": 2, "disagree": 1}}, "PBE0-D3(BJ) against ωB97M-V": {"on_each_member's_sign": {"agree": 3, "disagree": 0}, "on_each_pair's_order": {"agree": 2, "disagree": 0, "too_close_to_tell": 1}, "mean_difference": 0.17, "mean_absolute_difference_as_percent_of_the_mean_size": 30.2, "mean_absolute_difference_in_changes_between_members_as_percent_of_their_mean_size": 33.3}, "r²SCAN-D4 against ωB97M-V": {"on_each_member's_sign": {"agree": 3, "disagree": 0}, "on_each_pair's_order": {"agree": 2, "disagree": 0, "too_close_to_tell": 1}, "mean_difference": 0.12, "mean_absolute_difference_as_percent_of_the_mean_size": 38.6, "mean_absolute_difference_in_changes_between_members_as_percent_of_their_mean_size": 46.5}, "B2GP-PLYP-D3(BJ) against ωB97M-V": {"on_each_member's_sign": {"agree": 3, "disagree": 0}, "on_each_pair's_order": {"agree": 2, "disagree": 0, "too_close_to_tell": 1}, "mean_difference": 0.0867, "mean_absolute_difference_as_percent_of_the_mean_size": 15.8, "mean_absolute_difference_in_changes_between_members_as_percent_of_their_mean_size": 20.1}, "CCSD(T) against ωB97M-V": {"on_each_member's_sign": {"agree": 3, "disagree": 0}, "on_each_pair's_order": {"agree": 2, "disagree": 0, "too_close_to_tell": 1}, "mean_difference": -0.03, "mean_absolute_difference_as_percent_of_the_mean_size": 4.5, "mean_absolute_difference_in_changes_between_members_as_percent_of_their_mean_size": 4.4}}}, {"quantity": "the threshold at 0 K of dissociative ionisation, in eV", "methods_and_checks": ["A threshold is the least energy that an electron has to bring for the parts at rest, with no barrier or resonance calculated, and a negative one means that the step gives out energy. Single points in PySCF, in a triple-zeta basis with diffuse functions (quadruple zeta for CCSD(T)), on ωB97X-D3(BJ) structures, with a shared spin–orbit shift and, unless the value is vertical, zero-point energy. A member may never have been made. Each ion has the lowest form that any start reached. Other isomers weren't searched for, and may lie lower. The check that follows covers only the members that are marked as within it. On 16 measured thresholds of dissociative ionisation (of halomethanes, three hydrides and three carbonyls), ωB97M-V is off by a mean of 0.25 eV (2.1%), which passes the limit of 3% that was set beforehand, as do its trends."], "members": [{"member": "e⁻ + BI → B⁺ + I + 2 e⁻", "ωB97M-V": 11.6, "PBE0-D3(BJ)": 12.12, "r²SCAN-D4": 12.24, "B2GP-PLYP-D3(BJ)": 11.77, "CCSD(T)": 11.59}, {"member": "e⁻ + BBrI → BBr⁺ + I + 2 e⁻", "ωB97M-V": 11.49, "PBE0-D3(BJ)": 11.77, "r²SCAN-D4": 11.71, "B2GP-PLYP-D3(BJ)": 11.55, "CCSD(T)": 11.53}, {"member": "e⁻ + BBr2I → BBr2⁺ + I + 2 e⁻", "ωB97M-V": 10.4, "PBE0-D3(BJ)": 10.6, "r²SCAN-D4": 10.51, "B2GP-PLYP-D3(BJ)": 10.44, "CCSD(T)": 10.45}], "agreement": {"margin": 0.05, "all methods": {"on_each_member's_sign": {"agree": 3, "disagree": 0}, "on_each_pair's_order": {"agree": 3, "disagree": 0}}, "PBE0-D3(BJ) against ωB97M-V": {"on_each_member's_sign": {"agree": 3, "disagree": 0}, "on_each_pair's_order": {"agree": 3, "disagree": 0}, "mean_difference": 0.333, "mean_absolute_difference_as_percent_of_the_mean_size": 3.0, "mean_absolute_difference_in_changes_between_members_as_percent_of_their_mean_size": 26.7}, "r²SCAN-D4 against ωB97M-V": {"on_each_member's_sign": {"agree": 3, "disagree": 0}, "on_each_pair's_order": {"agree": 3, "disagree": 0}, "mean_difference": 0.323, "mean_absolute_difference_as_percent_of_the_mean_size": 2.9, "mean_absolute_difference_in_changes_between_members_as_percent_of_their_mean_size": 44.2}, "B2GP-PLYP-D3(BJ) against ωB97M-V": {"on_each_member's_sign": {"agree": 3, "disagree": 0}, "on_each_pair's_order": {"agree": 3, "disagree": 0}, "mean_difference": 0.09, "mean_absolute_difference_as_percent_of_the_mean_size": 0.8, "mean_absolute_difference_in_changes_between_members_as_percent_of_their_mean_size": 10.8}, "CCSD(T) against ωB97M-V": {"on_each_member's_sign": {"agree": 3, "disagree": 0}, "on_each_pair's_order": {"agree": 3, "disagree": 0}, "mean_difference": 0.0267, "mean_absolute_difference_as_percent_of_the_mean_size": 0.3, "mean_absolute_difference_in_changes_between_members_as_percent_of_their_mean_size": 5.0}}}, {"quantity": "the threshold at 0 K of dissociative attachment, with the electron on what remains, in eV", "methods_and_checks": ["A threshold is the least energy that an electron has to bring for the parts at rest, with no barrier or resonance calculated, and a negative one means that the step gives out energy. Single points in PySCF, in a triple-zeta basis with diffuse functions (quadruple zeta for CCSD(T)), on ωB97X-D3(BJ) structures, with a shared spin–orbit shift and, unless the value is vertical, zero-point energy. A member may never have been made. Each ion has the lowest form that any start reached. Other isomers weren't searched for, and may lie lower. Thresholds of attachment aren't checked against measurements."], "members": [{"member": "e⁻ + BI → B⁻ + I", "ωB97M-V": 3.03, "PBE0-D3(BJ)": 3.02, "r²SCAN-D4": 2.9, "B2GP-PLYP-D3(BJ)": 3.09, "CCSD(T)": 3.1}, {"member": "e⁻ + BBrI → BBr⁻ + I", "ωB97M-V": 1.66, "PBE0-D3(BJ)": 1.95, "r²SCAN-D4": 1.97, "B2GP-PLYP-D3(BJ)": 1.87, "CCSD(T)": 1.64}, {"member": "e⁻ + BBr2I → BBr2⁻ + I", "ωB97M-V": 1.69, "PBE0-D3(BJ)": 1.93, "r²SCAN-D4": 1.87, "B2GP-PLYP-D3(BJ)": 1.88, "CCSD(T)": 1.62}], "agreement": {"margin": 0.05, "all methods": {"on_each_member's_sign": {"agree": 3, "disagree": 0}, "on_each_pair's_order": {"agree": 2, "disagree": 0, "too_close_to_tell": 1}}, "PBE0-D3(BJ) against ωB97M-V": {"on_each_member's_sign": {"agree": 3, "disagree": 0}, "on_each_pair's_order": {"agree": 2, "disagree": 0, "too_close_to_tell": 1}, "mean_difference": 0.173, "mean_absolute_difference_as_percent_of_the_mean_size": 8.5, "mean_absolute_difference_in_changes_between_members_as_percent_of_their_mean_size": 21.9}, "r²SCAN-D4 against ωB97M-V": {"on_each_member's_sign": {"agree": 3, "disagree": 0}, "on_each_pair's_order": {"agree": 2, "disagree": 0, "too_close_to_tell": 1}, "mean_difference": 0.12, "mean_absolute_difference_as_percent_of_the_mean_size": 9.7, "mean_absolute_difference_in_changes_between_members_as_percent_of_their_mean_size": 32.1}, "B2GP-PLYP-D3(BJ) against ωB97M-V": {"on_each_member's_sign": {"agree": 3, "disagree": 0}, "on_each_pair's_order": {"agree": 2, "disagree": 0, "too_close_to_tell": 1}, "mean_difference": 0.153, "mean_absolute_difference_as_percent_of_the_mean_size": 7.2, "mean_absolute_difference_in_changes_between_members_as_percent_of_their_mean_size": 10.9}, "CCSD(T) against ωB97M-V": {"on_each_member's_sign": {"agree": 3, "disagree": 0}, "on_each_pair's_order": {"agree": 2, "disagree": 0, "too_close_to_tell": 1}, "mean_difference": -0.00667, "mean_absolute_difference_as_percent_of_the_mean_size": 2.5, "mean_absolute_difference_in_changes_between_members_as_percent_of_their_mean_size": 10.2}}}]}